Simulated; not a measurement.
{"formula": "Bi5Al3Cl12", "space_group": "R-3c", "property": "refractive index and optical absorption", "method": {"name": "r²SCAN with spin–orbit coupling, by independent particles, with the shift that would give HSE06's gap without the coupling, and without excitons, local fields or phonons", "program": "dft", "known_error": "In our tests it missed 15 measured gaps of compounds of Tl, Pb or Bi by 0.4 eV on average, mostly too low, and eight refractive indices were 4% too high."}, "notes": ["Each transition is smeared by 0.1 eV, which limits how well an onset is placed.", "The remaining notes are on the crystal's structure and ground state.", "Without spin–orbit coupling, the gap in r²SCAN+rVV10 of a compound of Pb, Bi or Po can be far wider than the real one, as it is in PbTe and Bi₂Te₃.", "With spin–orbit coupling a gap in r²SCAN+rVV10 is usually too narrow, so it needn't be nearer the real one than the gap without."], "caution": "Some of these results are doubtful; see the notes after them.", "structure": {"cell": {"a": 11.74, "c": 29.871}, "sites": [["Bi", "12c", 0, 0, 0.1711], ["Bi", "18e", 0.1606, 0, 0.25], ["Al", "18e", 0.5258, 0, 0.25], ["Cl", "36f", 0.0037, 0.4235, 0.1912], ["Cl", "36f", 0.0527, 0.216, 0.4103]], "relaxed_in": "r²SCAN+rVV10", "starting_structure": "a measured one from the Crystallography Open Database"}, "values": {"refractive_index_at_long_wavelengths": 2.22, "electronic_permittivity": 4.92, "refractive_index_at_589_nm": 2.5, "refractive_index_at_589_nm_by_polarisation": {"across c": 2.41, "along c": 2.69}, "birefringence_at_long_wavelengths": 0.178, "birefringence_at_589_nm": 0.284, "abbe_number": null, "onset_of_direct_absorption_at_1_per_μm_eV": 2.02, "onset_above_band_gap_eV": 0.01, "onset_of_direct_absorption_at_10_per_μm_eV": 2.91, "direct_absorption_at_589_nm_per_μm": 8.5, "efficiency_of_an_ideal_solar_cell_0.5_μm_thick_by_direct_absorption_percent": 13.4}, "ground_state": {"method": "r²SCAN+rVV10", "program": "dft", "energy_above_hull_meV_per_atom": 16, "magnetic_order": "none"}, "notes_on_the_results": {"notes": ["Every transition is moved up by 0.38 eV, which without the coupling would make the least direct gap 2.47 eV, as in HSE06. The coupling narrows r²SCAN's least direct gap by 0.45 eV, to 1.65 eV, which the shift makes 2.02 eV. It narrows r²SCAN's band gap by 0.40 eV, and the same change turns the 2.42 eV in HSE06 into 2.02 eV.", "The absorption at 589 nm is rough: near that height above the edge, a sum on this k-mesh without the coupling is up to 30% off the converged absorption. The absorption that is given below without the coupling is the converged one.", "The polarisations' onsets lie close together: their spread, from where one reaches 1 per μm to where all do, is 0.01 eV.", "Up to 9 eV, the mean ε₂, smoothed by 0.1 eV, has 6 peaks, of which the lowest in energy and the most prominent are 1.3 at 2.1 eV, 5.2 at 3.1 eV, 8.2 at 4.4 eV and 6.8 at 5.0 eV.", "Light of 589 nm lies above the direct gap, so the index there is the real part of a complex one, which we haven't tested and which can change fast with the wavelength. The mean index rises by 0.0571 from 656 to 486 nm, for an Abbe number of 25.9, which doesn't count, since the crystal absorbs at or near those wavelengths.", "Sunlight (AM1.5G) offers 14.2 mA/cm² above the band gap of 2.02 eV, of which a film 500 nm thick on a mirror, with no reflection at its front, absorbs 8.5. With only the radiative loss of a perfect absorber with that gap, a film's efficiency would be 13.4%.", "Without the coupling, by the same functional and shift, absorption would reach 1 per μm at 2.47 eV, which is 0.05 eV above its band gap of 2.42 eV; the index at 589 nm would be 2.56; a film's efficiency would be 12.7%.", "The remaining notes are on the crystal's structure and ground state.", "The ground state's band edges weren't searched for again with spin–orbit coupling, so its gap with that may be too wide."]}, "run_times": {"this_property": ["r²SCAN single point (40 atoms, 2×2×2 k-mesh): 21 s on 4 vCPUs (AMD EPYC).", "r²SCAN single point (40 atoms, 50 k-points): 15 s on 16 vCPUs (AMD EPYC).", "r²SCAN single point with band energies, 2 runs (40 atoms, 2×2×2 k-mesh): 17 s (bands at 9 k-points) and 18 s (bands at 14 k-points) on 16 vCPUs (AMD EPYC).", "HSE06 single point with band energies (40 atoms, 9 k-points, bands at 3 k-points): 51 s on 32 vCPUs (AMD EPYC).", "r²SCAN+SOC single point with band energies (40 atoms, 2×2×2 k-mesh, with a search for the band edges over many further k-points): 30 s on 16 vCPUs (AMD EPYC).", "r²SCAN+SOC single point with independent-particle optics (40 atoms, 3×3×3 k-mesh, 6×6×6 k-mesh for the optics, 750 bands): 10 min on 16 vCPUs (AMD EPYC).", "r²SCAN single point with independent-particle optics (40 atoms, 3×3×3 k-mesh, 6×6×6 k-mesh for the optics, 375 bands): 91 s on 16 vCPUs (AMD EPYC).", "r²SCAN single point with independent-particle optics (40 atoms, 16 k-points, 375 bands, k·p interpolation between the k-points): 2.0 min on 4 vCPUs (AMD EPYC).", "Together these used 4.1 vCPU-hours."]}}